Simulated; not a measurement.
{"formula": "Rb3WCl2F6", "space_group": "P-3m1", "property": "relaxed structure and formation energy", "method": {"name": "r²SCAN+U (U = 3 eV on W)", "program": "dft", "known_error": "On oxides and halides with a U in our tests, it missed measured formation enthalpies by 0.03 eV per atom and volumes by 1% on average. Its competing phases and elements may have used any of our builds. Put on one zero, their energies agreed within 0.13 meV per atom in nine of ten, but about one magnetic run in fifty ended in another state."}, "notes": ["The values with spin–orbit coupling rest on a further run, with no atom moved and the spins started along c. All the others leave it out.", "The hull is built from a list of measured and predicted phases of these elements, in the same method. Most of those were relaxed by a learned potential and then loosely by DFT, which in a few left the potential's cell as it was.", "The energies of the metals with a U, and of O₂, F₂ and Cl₂, each have a shift that is fitted to measured formation enthalpies.", "In our tests on fluorides of Cr and Co, the method favoured the metal's higher valence by about 0.2 eV per metal atom, which bears on the energy above the hull.", "The formation energy is relative to bcc Rb, W's fitted energy, Cl₂'s fitted energy and F₂'s fitted energy.", "Our list of phases has no other structure of this formula, so none was compared.", "Its gap is called direct or indirect in the zone of the magnetic cell, which is twice as large as the crystal's primitive cell and folds its bands.", "The formation energy isn't corrected for spin–orbit coupling.", "The gap in r²SCAN+U may be too narrow, but a U on Mo or W can also open a gap in a crystal that is really a metal.", "The magnetic orders were compared without spin–orbit coupling, which is strong on W, and can change which is lowest.", "r²SCAN+U can choose the wrong magnetic order, or give one to a crystal that really has none.", "A U can give moments to a compound with one d electron that really has none, as it does the metal SrVO₃, and VO₂, whose ions really pair."], "caution": "Some of these results are doubtful; see the notes after them.", "values": {"formation_energy_eV_per_atom": -2.683, "energy_above_hull_meV_per_atom": 26, "band_gap_eV": 2.16, "gap_is_direct": true, "least_direct_gap_eV": 2.16, "density_g_per_cm3": 3.89, "volume_Å3_per_atom": 22.26, "magnetic_order": "antiferromagnetic", "kind_of_order_is_decided_in_this_method": true, "net_moment_μB_per_formula_unit": 0.0, "band_gap_with_spin_orbit_eV": 2.03, "dimensions_of_bonding": 3, "is_polar": false, "nearest_neighbours_Å": {"W–F": 1.9, "Rb–F": 3.13, "Rb–Cl": 3.24}, "neighbours": {"Rb": "4 F at 3.13 Å and 4 Cl (2 at 3.24 and 2 at 3.31 Å) [RbF₄Cl₄ hexagonal bipyramid]", "W": "6 F at 1.90 Å [WF₆ octahedron, angles 86 to 94°]", "Cl": "6 Rb (3 at 3.24 and 3 at 3.31 Å)", "F": "1 W at 1.90 Å and 2 Rb at 3.13 Å"}, "lowest_mixture_of_other_formulas": [{"formula": "RbWF6", "space_group": "P-1", "share_of_atoms": 0.667, "formation_energy_eV_per_atom": -2.958, "structure_is_by_analogy": true}, {"formula": "RbCl", "space_group": "Fm-3m", "share_of_atoms": 0.333, "formation_energy_eV_per_atom": -2.213, "structure_is_from": "the Materials Project"}], "energy_above_that_mixture_meV_per_atom": 26}, "structure": {"cell": {"a": 8.333, "c": 4.442}, "sites": [["Rb", "3e", 0.5, 0, 0], ["W", "1b", 0, 0, 0.5], ["Cl", "2d", "1/3", "2/3", 0.4871], ["F", "6i", 0.1114, 0.8886, 0.73]], "relaxed_in": "r²SCAN+U (U = 3 eV on W)", "before_relaxation": {"source": "a calculated one from the Alexandria database", "space_group": "C2/m", "cell": {"a": 16.332, "b": 8.076, "c": 4.755, "beta": 105.82}, "sites": [["Rb", "2a", 0, 0, 0], ["Rb", "4f", 0.25, 0.25, 0.5], ["W", "2d", 0, 0.5, 0.5], ["Cl", "4i", 0.1866, 0, 0.9359], ["F", "4i", 0.4097, 0, 0.1512], ["F", "8j", 0.0602, 0.323, 0.3516]]}}, "notes_on_the_results": {"notes": ["DFT reaches this structure both by itself and after a learned potential has taken the relaxation's first steps. No distortion of lower symmetry was looked for, except any that an order of spins or orbitals brings, so the crystal may be unstable against one.", "The lowest orders that were compared lie within 1 meV per magnetic atom of each other, so in this method the crystal would order only below about 10 K, if at all, unless other pairs of spins couple more strongly.", "The crystal's relaxation began in space group C2/m with 12 atoms in the primitive cell, and ended within 0.03 Å of the higher symmetry of space group P-3m1.", "Occupations of the d shells' natural orbitals, out of 1 for each spin, with U = 3 eV on W: W, majority 0.97, 0.32 × 2, 0.24 × 2 and minority 0.31 × 2, 0.23 × 2, 0.19.", "The electrons with a U may settle in several states, and this is the lowest that a search found in this cell."]}, "run_times": {"relaxation_and_ground_state": ["The learned potential PET-MAD, first guess at the structure, which DFT may not use (12 atoms): 17 s on 4 vCPUs (AMD EPYC).", "r²SCAN+U single point, 16 runs: from 10 s (12 atoms, 24 k-points, light settings) to 47 s (24 atoms, 16 k-points, spin-polarised, light settings) on 4 vCPUs (Intel Xeon), summing to 7.3 min.", "r²SCAN+U single point, 4 runs (24 atoms, spin-polarised): from 10 s (36 k-points, light settings) to 25 s (72 k-points) on 16 vCPUs (Intel Xeon), summing to 61 s.", "r²SCAN+U search for the lowest filling of the orbitals, 3 runs (spin-polarised, light settings): from 52 s (24 atoms, 6 k-points) to 2.2 min (12 atoms, 9 k-points) on 4 vCPUs (Intel Xeon), summing to 5.3 min.", "r²SCAN+U relaxation, 8 runs (spin-polarised): from 8 s (12 atoms, 24 k-points, 2 steps) to 59 s (24 atoms, 16 k-points, 16 steps) on 16 vCPUs (Intel Xeon), summing to 4.5 min.", "r²SCAN+U single point with band energies, 3 runs (24 atoms, spin-polarised): from 19 s (16 k-points, bands at 11 k-points) to 45 s (72 k-points, bands at 43 k-points) on 16 vCPUs, summing to 95 s.", "r²SCAN+U+SOC single point with band energies, 2 runs (24 atoms, 16 k-points): 51 s (bands at 11 k-points) and 95 s (with a search for the band edges over many further k-points) on 16 vCPUs (Intel Xeon).", "Together these used 3.4 vCPU-hours."]}}